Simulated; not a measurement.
{"formula": "K2SrOsO6", "space_group": "I4/m", "property": "refractive index and optical absorption", "method": {"name": "r²SCAN by independent particles, moved to HSE06's gap, without excitons, local fields, phonons or spin–orbit coupling", "program": "dft", "known_error": "In our tests on 54 crystals with direct gaps over 1.2 eV, it missed the refractive index measured below the gap by 3% on average, while Abbe numbers were about a quarter too high, and absorption near the edge was often only half the measured."}, "notes": ["If p, d or f levels of Os form a band edge, spin–orbit coupling mixes them, which can brighten a weak or forbidden transition, though not one that parity forbids.", "The onsets share the error of HSE06's gap. In our tests on 13 compounds of Ru, Rh or Os without moments, to which it gave under 2.3 eV, HSE06's gap was always wider than the measured one, by 0.35 eV on average.", "Coordinates of k are in the reciprocal axes of the conventional cell.", "The remaining notes are on the crystal's structure and ground state.", "The gap in r²SCAN is typically 20 to 30% too narrow, by our tests."], "structure": {"cell": {"a": 6.012, "c": 8.588}, "sites": [["K", "4d", 0, 0.5, 0.25], ["Sr", "2a", 0, 0, 0], ["Os", "2b", 0, 0, 0.5], ["O", "4e", 0, 0, 0.2848], ["O", "8h", 0.2527, 0.3183, 0]], "relaxed_in": "r²SCAN", "starting_structure": "a guess, made by putting other elements into another crystal's structure, and relaxing or resizing it with learned potentials"}, "values": {"refractive_index_at_long_wavelengths": 2.24, "electronic_permittivity": 5.03, "refractive_index_at_589_nm": 2.49, "refractive_index_at_589_nm_by_polarisation": {"across c": 2.5, "along c": 2.48}, "birefringence_at_long_wavelengths": 0.008, "birefringence_at_589_nm": 0.013, "abbe_number": null, "onset_of_direct_absorption_at_1_per_μm_eV": 2.63, "onset_above_band_gap_eV": 0.43, "onset_of_direct_absorption_at_10_per_μm_eV": 3.08, "direct_absorption_at_589_nm_per_μm": 0, "efficiency_of_an_ideal_solar_cell_0.5_μm_thick_by_direct_absorption_percent": 8.9}, "ground_state": {"method": "r²SCAN", "program": "dft", "energy_above_hull_meV_per_atom": 0, "magnetic_order": "none"}, "notes_on_the_results": {"notes": ["Every transition is moved up by 0.88 eV, which makes the least direct gap 2.20 eV, as in HSE06. That is also its band gap.", "The transition across r²SCAN's least direct gap, at the zone-boundary point k = (0.5, 0.5, 0), is forbidden or nearly so: its Kane energy 2|p|²/m is under 0.01 eV. The first transition at that point whose mean Kane energy is 1 eV or more lies 0.85 eV higher.", "Direct absorption that is under 1 per μm, but can still matter in a thick piece, begins at the least direct gap of 2.20 eV.", "The polarisations' onsets lie close together: their spread, from where one reaches 1 per μm to where all do, is 0.03 eV.", "Up to 9 eV, the mean ε₂, smoothed by 0.1 eV, has peaks of 15 at 3.7 eV, 3.0 at 5.4 eV and 5.9 at 8.8 eV.", "The mean index rises by 0.2946 from 656 to 486 nm, for an Abbe number of 5.1, which doesn't count, since the crystal absorbs at or near those wavelengths.", "Sunlight (AM1.5G) offers 10.7 mA/cm² above the band gap of 2.20 eV, of which a film 500 nm thick on a mirror, with no reflection at its front, absorbs 5.1. With only the radiative loss of a perfect absorber with that gap, a film's efficiency would be 8.9%."]}, "run_times": {"this_property": ["HSE06 single point with band energies (10 atoms, 5×5×5 k-mesh, bands at 6 k-points): 27 s on 16 vCPUs (Intel Xeon).", "r²SCAN single point with independent-particle optics (10 atoms, 5×5×5 k-mesh, 83 bands, k·p interpolation between the k-points): 13 s on 4 vCPUs (AMD EPYC).", "r²SCAN single point with independent-particle optics (10 atoms, 5×5×5 k-mesh, 1 k-point for the optics, 24 empty bands): 5 s on 4 vCPUs (AMD EPYC).", "Together these used 8.4 vCPU-minutes."]}}